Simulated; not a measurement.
{"material": "amorphous Ti₈₅Sc₁₀Zr₅ oxide", "nominal_atomic_percent": {"O": 66.1, "Sc": 3.39, "Ti": 28.81, "Zr": 1.69}, "how_its_cells_were_made": "The learned potential PET-MAD-S 1.6 cooled 6 melts of about 100 atoms (starting temperature 2800 to 3300 K) at 62 to 73 K/ps, with its pressure corrected to DFT's, to 45% of their starting temperature, and then to 300 K in a few ps. VASP, in r²SCAN+rVV10 without spin, then relaxed each glass's atoms and volume at 0 K. Springs kept the hot anions from pairing. So fast a quench leaves more disorder than a real glass has, and the composition may really crystallise or unmix.", "cell": "Number 5 of 5. One cell's values scatter about the glass's.", "atoms_in_the_cell": {"O": 65, "Sc": 2, "Ti": 29, "Zr": 2}, "structure": {"method": "A learned potential's quench, last relaxed in r²SCAN+rVV10 by our DFT code.", "cubic_cell_side_angstrom": 10.347, "positions_angstrom": {"O": [[6.66, 3.99, 1.7], [4.07, 8.16, 1.35], [1.24, 5.46, 4.32], [1.43, 0.79, 8.43], [5.61, 2.39, 3.42], [1.88, 7.04, 7.97], [9.09, 8.18, 3.23], [4.91, 5.51, 0.66], [1.39, 2.73, 2.51], [7.85, 1.7, 1.69], [4.7, 9.22, 3.87], [0.2, 4.03, 9.64], [0.16, 8.86, 8.02], [2.28, 5.62, 0.18], [2.44, 2.5, 6.12], [8.01, 2.88, 9.5], [1.09, 10.22, 6.09], [4.85, 6.85, 4.98], [1.01, 7.59, 2.51], [10.09, 2.24, 7.53], [6.48, 0.56, 7.76], [10.13, 1.61, 0.39], [7.17, 5.36, 9.17], [0.23, 2.87, 4.76], [3.97, 3.26, 1.71], [5.45, 3.29, 6.33], [6.7, 0.73, 4.76], [6.38, 4.66, 4.26], [9.29, 8.86, 0.74], [5.28, 2.51, 10.1], [8.42, 6.17, 1.33], [3.38, 6.17, 2.81], [10.31, 7.61, 5.62], [0.16, 4.94, 7.07], [2.33, 3.9, 8.5], [3.54, 4.14, 4.25], [8.71, 10.22, 6.1], [4.59, 0.67, 1.91], [3.16, 5.29, 6.43], [9.55, 0.2, 3.25], [6.76, 5.82, 6.65], [4.86, 4.43, 8.44], [5.53, 8.62, 6.82], [8.23, 3.09, 3.91], [2.45, 2.2, 0.1], [8.78, 5.73, 4.33], [1.93, 8.27, 0.01], [4.34, 9.79, 9.73], [3.02, 9.22, 7.36], [4.47, 7.15, 8.89], [4.08, 0.33, 5.71], [6.52, 0.46, 0.14], [7.78, 8.12, 8.28], [3.07, 1.51, 3.76], [9.33, 4.04, 1.85], [6.54, 7.96, 0.42], [8.89, 0.06, 8.87], [9.87, 6.47, 9.37], [7.91, 3.4, 6.5], [6.91, 9.42, 2.54], [6.69, 6.61, 2.97], [1.58, 0.02, 1.89], [3.89, 1.72, 8.03], [7.37, 8.32, 5.17], [2.56, 7.81, 5.23]], "Sc": [[9.69, 2.25, 2.7], [4.89, 4.72, 2.71]], "Ti": [[10.02, 0.34, 7.34], [6.61, 6.57, 4.96], [7.72, 7.77, 1.95], [4.22, 8.7, 5.58], [9.3, 8.27, 9.24], [2.98, 5.98, 4.69], [0.13, 9.26, 2.13], [3.14, 8.35, 9.04], [8.32, 1.28, 10.2], [6.6, 4.35, 7.57], [1.09, 5.47, 8.59], [3.69, 3.73, 7.02], [7.98, 9.8, 4.13], [4.8, 0.67, 4.02], [2.67, 1.51, 1.88], [0.92, 2.28, 9.45], [2.5, 7.02, 1.38], [7.17, 9.34, 7.04], [2.67, 0.82, 6.97], [2.08, 3.04, 4.25], [7.9, 4.82, 2.86], [5.29, 9.38, 1.11], [5.27, 0.92, 9.03], [9.76, 3.51, 6.27], [10.26, 6.74, 4.09], [6.02, 2.17, 1.47], [6.73, 2.84, 4.89], [1.32, 8.34, 6.6], [5.82, 6.49, 9.84]], "Zr": [[8.81, 4.7, 10.31], [3.69, 3.99, 10.15]]}}, "density": {"method": "The volume that VASP's r²SCAN+rVV10 gave after the learned potential's quench.", "known_error": "It was 4% from the measured density (root mean square) in 45 oxide glasses and dense films.", "g_per_cm3": 4.05}, "thermal_conductivity": {"method": "Calculated by the harmonic theory of Allen and Feldman, in r²SCAN+rVV10 without spin, by our plane-wave PAW DFT code. That relaxed the cell's atoms again at its volume, to 0.003 eV/Å, and found its force constants by perturbation theory, at 500 eV and Γ. They were interpolated to 4×4×4 wavevectors, with the long-ranged forces of the Born charges. A mode's diffusivity sums its couplings to the others by the heat flux, and we gave that sum's delta function a Gaussian's standard deviation of 1.3 meV, which is four spacings of the lower half of the modes. The modes have Bose–Einstein statistics, and the structure is frozen at every temperature. Anharmonicity, the long free paths of sound waves, any electrons' heat and a film's interfaces are left out.", "known_error": "It usually reads low, and it failed its check on films. For about 55 bulk oxide glasses at room temperature, it gave a median 0.8 of the measured value, and 0.65 to 1.1 for eight in ten. About a quarter of those were measured as diffusivities, which we multiplied by our own heat capacities. For 19 oxide and nitride films the median was 0.8 too, but that range was 0.5 to 1.6, and it predicted the changes between one laboratory's films no better than assuming none. In–Zn and In–Ga–Zn oxides read 0.45 to 0.75, and no oxide of Hf or Zr could be checked. Other temperatures are nearly unchecked, and the cold values can be much lower still, as Si₃N₄'s was at 100 K.", "at_300_k_w_per_m_k": 1.2, "along_x_y_and_z_at_300_k_w_per_m_k": [1.27, 1.16, 1.16], "by_temperature_w_per_m_k": {"100 K": 0.512, "150 K": 0.769, "200 K": 0.96, "250 K": 1.1, "300 K": 1.2, "400 K": 1.32, "500 K": 1.39, "600 K": 1.43}}, "dielectric_response": {"method": "Perturbation theory in r²SCAN+rVV10 by our DFT code, on a shifted 2×2×2 mesh, with the ions' part from the harmonic modes at Γ. One soft mode can dominate that part in a cell.", "known_error": "These weren't themselves checked against measurements. In 356 oxide cells both constants were a median 2% above those of a method in VASP, whose static constant erred by about 25% against measured oxides. That one was 1.6 to 1.8 times too high for five of nine films with much La or Zr, and only 0.4 to 0.6 of the four highest measured constants, those of Nb₂O₅, SrTa₂O₆, LaLuO₃ and a bismuth borate.", "electronic_dielectric_constant": 5.54, "static_dielectric_constant": 30.1, "mean_born_charges_e": {"O": -2.68, "Sc": 4.24, "Ti": 5.33, "Zr": 5.58}}, "notes_on_the_results": {"remarks": ["One melt gave no relaxation. The relaxation stalled."]}, "run_times": ["r²SCAN+rVV10 relaxation, perturbation theory with a field and Allen–Feldman sums in our DFT code (98 atoms): 511 s on 16 vCPUs (AMD EPYC)."]}